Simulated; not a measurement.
{"material": "amorphous Zr₆₈Hf₁₆Y₁₆ oxide", "nominal_atomic_percent": {"Hf": 5.48, "O": 65.75, "Y": 5.48, "Zr": 23.29}, "how_its_cells_were_made": "The learned potential PET-MAD-S 1.6 cooled 6 melts of about 99 atoms (starting temperature 3700 to 4200 K) at 82 to 250 K/ps, with its pressure corrected to DFT's, to 45% of their starting temperature, and then to 300 K in a few ps. VASP, in r²SCAN+rVV10 without spin, then relaxed each glass's atoms and volume at 0 K. Springs kept the hot anions from pairing. So fast a quench leaves more disorder than a real glass has, and the composition may really crystallise or unmix.", "cell": "Number 4 of 6. One cell's values scatter about the glass's.", "atoms_in_the_cell": {"Hf": 5, "O": 65, "Y": 6, "Zr": 23}, "structure": {"method": "A learned potential's quench, last relaxed in r²SCAN+rVV10 by our DFT code.", "cubic_cell_side_angstrom": 10.818, "positions_angstrom": {"Hf": [[3.11, 0.71, 7.08], [3.04, 3.1, 9.68], [0.89, 7.41, 3.56], [9.85, 9.47, 0.75], [5.55, 7.17, 1.91]], "O": [[3.14, 6.02, 6.63], [7.54, 3.17, 6.02], [3.44, 9.94, 0.01], [7.43, 0.51, 6.51], [7.66, 1.91, 3.69], [8.96, 9.69, 9.75], [2.07, 4.75, 10.35], [0.99, 9.13, 0.02], [5.9, 8.75, 10.8], [8.36, 5.73, 5.51], [4.47, 4.11, 8.47], [5.49, 6.95, 8.54], [2.43, 1.16, 3.1], [10.27, 2.89, 4.9], [7.71, 8.32, 5.61], [9.59, 10.73, 4.42], [4.95, 7.93, 5.9], [1.57, 6.92, 1.54], [1.49, 9.38, 3.8], [5.25, 5.79, 3.28], [2.85, 1.9, 0.6], [2.58, 6.65, 4.06], [0.19, 3.07, 2.28], [6.9, 6.2, 0.33], [3.64, 1.14, 9.15], [9.98, 4.63, 0.32], [4.26, 6.46, 0.46], [9.32, 1.77, 9.38], [1.45, 1.0, 5.77], [9.87, 0.84, 6.97], [6.74, 9.64, 8.45], [1.75, 8.85, 6.71], [3.84, 10.48, 5.29], [6.07, 2.77, 1.94], [9.93, 9.16, 7.17], [10.21, 8.28, 4.77], [8.23, 4.81, 2.88], [6.7, 10.12, 3.9], [4.21, 9.88, 7.79], [10.33, 3.89, 7.81], [2.12, 2.81, 7.77], [6.58, 1.58, 8.78], [8.1, 6.86, 8.06], [0.93, 2.32, 10.03], [10.75, 6.58, 8.02], [8.33, 10.17, 1.86], [2.03, 3.97, 5.19], [4.04, 8.5, 2.24], [2.64, 7.69, 9.18], [5.46, 4.72, 5.89], [9.18, 7.4, 10.66], [1.28, 0.08, 8.56], [8.21, 2.06, 0.97], [0.01, 0.47, 0.87], [7.05, 4.21, 9.24], [4.75, 3.59, 0.08], [4.71, 1.76, 6.63], [4.78, 0.58, 2.55], [7.45, 7.52, 2.6], [0.13, 5.99, 5.37], [9.94, 8.13, 2.27], [10.58, 5.74, 2.8], [6.05, 0.72, 0.27], [2.51, 4.02, 2.55], [4.4, 3.23, 3.99]], "Y": [[5.91, 9.9, 6.0], [9.23, 5.22, 9.12], [6.47, 6.57, 6.47], [0.59, 8.61, 8.69], [1.33, 4.97, 7.05], [6.5, 3.86, 3.94]], "Zr": [[1.83, 0.36, 10.54], [1.35, 2.55, 3.99], [1.2, 4.88, 1.32], [0.28, 10.07, 5.66], [2.86, 7.98, 0.37], [3.68, 5.12, 4.68], [3.47, 7.89, 7.26], [8.42, 9.04, 3.75], [8.84, 6.33, 1.61], [5.12, 10.43, 9.69], [9.52, 7.26, 6.42], [6.82, 0.71, 2.31], [3.38, 10.18, 3.44], [10.09, 2.37, 0.58], [9.65, 4.75, 4.36], [6.65, 2.62, 10.65], [8.29, 0.31, 8.34], [8.66, 1.57, 5.33], [5.93, 3.1, 7.31], [5.33, 5.45, 9.84], [0.22, 2.04, 8.1], [7.39, 8.07, 9.65], [4.05, 2.5, 2.13]]}}, "density": {"method": "The volume that VASP's r²SCAN+rVV10 gave after the learned potential's quench.", "known_error": "It was 4% from the measured density (root mean square) in 45 oxide glasses and dense films.", "g_per_cm3": 5.99}, "thermal_conductivity": {"method": "Calculated by the harmonic theory of Allen and Feldman, in r²SCAN+rVV10 without spin, by our plane-wave PAW DFT code. That relaxed the cell's atoms again at its volume, to 0.003 eV/Å, and found its force constants by perturbation theory, at 500 eV and Γ. They were interpolated to 4×4×4 wavevectors, with the long-ranged forces of the Born charges. A mode's diffusivity sums its couplings to the others by the heat flux, and we gave that sum's delta function a Gaussian's standard deviation of 1.1 meV, which is four spacings of the lower half of the modes. The modes have Bose–Einstein statistics, and the structure is frozen at every temperature. Anharmonicity, the long free paths of sound waves, any electrons' heat and a film's interfaces are left out.", "known_error": "It usually reads low, and it failed its check on films. For about 55 bulk oxide glasses at room temperature, it gave a median 0.8 of the measured value, and 0.65 to 1.1 for eight in ten. About a quarter of those were measured as diffusivities, which we multiplied by our own heat capacities. For 19 oxide and nitride films the median was 0.8 too, but that range was 0.5 to 1.6, and it predicted the changes between one laboratory's films no better than assuming none. In–Zn and In–Ga–Zn oxides read 0.45 to 0.75, and no oxide of Hf or Zr could be checked. Other temperatures are nearly unchecked, and the cold values can be much lower still, as Si₃N₄'s was at 100 K.", "at_300_k_w_per_m_k": 0.955, "along_x_y_and_z_at_300_k_w_per_m_k": [1.02, 0.949, 0.899], "by_temperature_w_per_m_k": {"100 K": 0.47, "150 K": 0.662, "200 K": 0.797, "250 K": 0.891, "300 K": 0.955, "400 K": 1.03, "500 K": 1.08, "600 K": 1.1}}, "dielectric_response": {"method": "Perturbation theory in r²SCAN+rVV10 by our DFT code, on a shifted 2×2×2 mesh, with the ions' part from the harmonic modes at Γ. One soft mode can dominate that part in a cell.", "known_error": "These weren't themselves checked against measurements. In 356 oxide cells both constants were a median 2% above those of a method in VASP, whose static constant erred by about 25% against measured oxides. That one was 1.6 to 1.8 times too high for five of nine films with much La or Zr, and only 0.4 to 0.6 of the four highest measured constants, those of Nb₂O₅, SrTa₂O₆, LaLuO₃ and a bismuth borate.", "electronic_dielectric_constant": 4.49, "static_dielectric_constant": 21.5, "mean_born_charges_e": {"Hf": 5.0, "O": -2.55, "Y": 3.9, "Zr": 5.09}}, "notes_on_the_results": {"remarks": ["1 of the 6 melts showed Bragg peaks at first, and ended amorphous only when cooled again, faster."]}, "run_times": ["r²SCAN+rVV10 relaxation, perturbation theory with a field and Allen–Feldman sums in our DFT code (99 atoms): 637 s on 16 vCPUs (AMD EPYC)."]}